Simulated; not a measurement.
{"formula": "AlRhO2", "space_group": "P6_3/mmc", "property": "optical response and colour of a metal", "method": {"name": "r²SCAN", "program": "dft", "known_error": "In our tests on 21 metals, its reflectance near 633 nm missed the measured one by 4 percentage points in the median, but by 19 to 28 in copper, TiN and AuAl₂, and in an earlier test by 38 in VN."}, "notes": ["The spectrum is that of independent particles, without local fields or spin–orbit coupling. The free electrons' damping isn't calculated, but taken as 0.1 eV. The transitions between bands are smeared by 0.1 eV, and their lifetimes, which would smooth peaks and dips, are left out.", "These are the figures of the magnetic order that is given, and can change much with that order. The plasma energy and colour can be far off if the moments are false.", "The lowest plasmon is taken as the first energy at which ε₁ rises through zero with an ε₂ under 2, or under 5 if that zero is sharp. The strongest peak of energy loss can lie far higher.", "The remaining notes are on the crystal's structure and ground state.", "Without a U, r²SCAN can turn an insulating oxide or halide with moments into a metal.", "r²SCAN can give a metal moments that are too large, or that the real one lacks, and can choose the wrong order."], "caution": "The crystal's structure or ground state is in some doubt; see the notes after the results.", "values": {"unscreened_plasma_energy_of_free_electrons_eV": 5.87, "least_unscreened_plasma_energy_over_polarisations_eV": 1.08, "polarisation_of_plasmon_and_onset": "across c", "lowest_plasmon_eV": 5.39, "interband_onset_eV": null, "reflectance_percent": {"450 nm": 46, "550 nm": 51, "633 nm": 61, "650 nm": 62}, "permittivity_at_633_nm": {"ε1": -4.2, "ε2": 2.7}, "interband_ε2": {"0.5 eV": 19, "0.75 eV": 11, "1 eV": 5.0, "1.25 eV": 3.0, "1.5 eV": 2.4, "2 eV": 2.3, "3 eV": 4.3, "5 eV": 1.8}, "plasmonic_quality_−ε1/ε2_at_633_nm": 1.6, "colour_CIELAB": {"L*": 78, "a*": 4, "b*": 7, "C*": 8}, "sunlight_absorbed_by_an_opaque_piece_percent": 40, "daylight_through_a_10_nm_film_percent": 55, "width_of_hyperbolic_range_eV": 2.1, "absorption_of_a_small_sphere_in_water_um2_per_um3": {"400 to 700 nm": 31, "700 to 1350 nm": 1.5}, "mean_interband_ε2_from_800_to_2500_nm": 7.2}, "structure": {"cell": {"a": 2.775, "c": 12.056}, "sites": [["Al", "2a", 0, 0, 0], ["Rh", "2c", "1/3", "2/3", 0.25], ["O", "4f", "1/3", "2/3", 0.081]], "relaxed_in": "r²SCAN", "starting_structure": "a calculated one from the Alexandria database"}, "ground_state": {"method": "r²SCAN", "program": "dft", "energy_above_hull_meV_per_atom": 95, "magnetic_order": "ferromagnetic", "kind_of_order_is_decided_in_this_method": false}, "notes_on_the_results": {"notes": ["A reflectance is a flat surface's at normal incidence, and the colour is that of its mirror reflection in daylight. They and ε are means over polarisations. The film is free-standing, and the sunlight is AM1.5G. The sphere is far smaller than the wavelength, and a value for a range is a mean over photon energy.", "The crystal is so anisotropic that the film is calculated from the whole tensor of ε, and not from its mean. The film's value is the daylight that passes through flat grains which are much wider than the wavelength, averaged over all their orientations, for unpolarised light that falls face on. A single crystal 10 nm thick would pass 38 to 69%, depending on its orientation. A film whose grains are far smaller than its thickness would pass 54%, by Bruggeman's effective medium. We haven't tested either model of the grains against a measured film, and grains of a size between them can give a value outside both.", "The free electrons' plasma energy is 5.87 eV (7.2 across c and 1.1 along c). The plasmon is given for light polarised across c, where the crystal conducts best. With the transitions between bands, the lowest plasmon lies at 5.39 eV, where that polarisation's ε₁ rises through zero and ε₂, with the free electrons' part, is 1.1. By axis, the lowest plasmons are: 5.39 eV across c and none under 8 eV (a zero at 0.42 eV is too damped) along c.", "Up to 8 eV, the mean ε₂ of the transitions between bands has local peaks of 4.4 at 3.0 eV, 4.7 at 5.8 eV and 2.6 at 7.2 eV. For light polarised across c, the ε₂ of the transitions between bands is already over 1 at 0.3 eV, the lowest energy that is looked at, so no onset is given. But it falls under 1 higher up. Counting only energies below 5 eV, it stays there longest from 3.86 eV, and that stretch ends at 4.31 eV. A clear window, in which it stays under 1 just above the plasmon, is looked for only where the plasmon lies under 5 eV.", "At 633 nm, by axis, ε is −9.8 + 3.8i across c and 6.9 + 0.56i along c. Depending on the polarisation, it reflects 81% across c and 20% along c, a contrast of 61 points.", "Between 0.5 and 5 eV, a small sphere of it in water absorbs with its most prominent peak at 3.90 eV, where its cross-section for each volume is 319 μm² per μm³ and ε is −3.4 + 0.86i for the polarisation that absorbs most. The sphere's plasmon needs ε₁ near −3.5 and a small ε₂.", "From 0.51 eV to 2.61 eV the crystal is hyperbolic: ε₁ is negative for one polarisation and positive for another, and in both larger in size than ε₂. The loss matters least at 1.20 eV, where ε is −36 + 7.7i across c and 5.6 + 0.31i along c. Its lower end is set by the positive ε₁, and just beyond it ε is 1.8 + 1.9i along c. Its upper end is set by the negative ε₁, and just beyond it ε is −4.7 + 4.7i across c. The next widest such range is from 3.63 to 4.23 eV.", "The remaining notes are on the crystal's structure and ground state.", "The magnetic order is undecided, since the lowest states are too close to rank with confidence."]}, "run_times": {"this_property": ["r²SCAN single point with independent-particle optics (8 atoms, 1,296 k-points, 72 bands, k·p interpolation between the k-points, spin-polarised): 90 s on 4 vCPUs (Intel Xeon)."]}}